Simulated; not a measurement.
{"formula": "LiScF4", "space_group": "I4_1/a", "property": "large polarons", "method": {"name": "r²SCAN, by Fröhlich's model and Feynman's solution of it, from the band masses, the Born charges and the vibrations at Γ", "program": "dft", "known_error": "In our tests on six simple semiconductors and halides, the electrons' coupling lay within 20% of the value that follows from measurements in five (listed by Devreese, arXiv:cond-mat/0004497) and was half of it in CuCl (whose measured phonon we took from memory), and holes, edges of d or f bands and compounds of Pb, Bi or Po weren't tested."}, "notes": ["Masses are in electron masses, at the polar phonons' energy from each band edge, and α is the Fröhlich coupling. The model leaves out short-range forces, which can trap a carrier whatever its α.", "Here k is in the reciprocal vectors of the cell that is given.", "The remaining notes are on the crystal's structure and ground state.", "The measured crystal that matches it was made under high pressure, and may be only metastable at normal pressure.", "The gap of a halide in r²SCAN is typically 25 to 35% too narrow, by our tests."], "caution": "Some of these results are doubtful; see the notes after them.", "structure": {"origin_choice": 2, "cell": {"a": 4.971, "c": 10.05}, "sites": [["Li", "4a", 0, 0.25, 0.125], ["Sc", "4b", 0, 0.25, 0.625], ["F", "16f", 0.1761, 0.0379, 0.7949]], "relaxed_in": "r²SCAN", "starting_structure": "a measured one from the Crystallography Open Database"}, "values": {"electron_frohlich_coupling": null, "electron_polaron_binding_meV": null, "electron_polaron_mass_m_e": null, "hole_frohlich_coupling": null, "hole_polaron_binding_meV": null, "hole_polaron_mass_m_e": null, "mean_longitudinal_polar_phonon_meV": 66}, "ground_state": {"method": "r²SCAN", "program": "dft", "energy_above_hull_meV_per_atom": 0, "magnetic_order": "none"}, "notes_on_the_results": {"notes": ["ε∞ is 2.44 and ε₀ is 9.87, and 1/ε∞ − 1/ε₀, as a mean over directions, is 0.309. The longitudinal polar modes that screen most lie between 39 and 80 meV.", "Electrons, at a point near k = (0.33, 0, 1): their bands are flat in some direction, so they have no mass, and the model doesn't apply.", "Holes, at Γ: the conductivity mass is 2.6, and α uses ⟨√m⟩² = 3.2. Summed over the polar modes, α is 8.10, and with a mean phonon of 66 meV the length √(ħ/2mω) is 4.2 Å. The polaron is bound by 652 meV, and its mass is 520. With the band's anisotropy, the coupling is taken to add to the polaron's mass as α = 11.22 would in a round band. By direction and band, the masses run from about 0.95 to 6.3 or more, so one mass stands for them only roughly. The polaron's binding and mass are unsure, since so strongly coupled a carrier may well trap itself and hop, which a large polaron's model doesn't describe. None of these numbers for the holes counts as a value, since in r²SCAN another valley at a point near k = (0.2, 0.12, 1), or a flat stretch of the band, lies within 0.05 eV of their edge, and the model leaves that out."]}, "run_times": {"this_property": ["r²SCAN DFPT Γ-point phonons, permittivity and Born charges with their ground state (12 atoms, 75 k-points, further k-points of its own for the field's response): 16 s on 16 vCPUs (AMD EPYC).", "r²SCAN single point with band energies (12 atoms, 75 k-points, bands at 197 k-points): 8 s on 16 vCPUs (AMD EPYC).", "r²SCAN single point with band energies, 5 runs (12 atoms, 75 k-points): from 6 s (bands at 15 k-points) to 9 s (bands at 49 k-points) on 4 vCPUs (AMD EPYC), summing to 35 s.", "Together these used 8.7 vCPU-minutes."]}}